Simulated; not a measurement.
{"formula": "Np2O(PO4)2", "space_group": "Cmce", "property": "relaxed structure and formation energy", "method": {"name": "r²SCAN", "program": "dft", "known_error": "On compounds of Pa to Cm in our tests, with or without rVV10, it missed over 50 measured formation enthalpies by 0.07 to 0.08 eV per atom and 147 volumes by 2.2% on average."}, "notes": ["A learned potential took the relaxation's first steps, and DFT finished it. No distortion of lower symmetry was looked for, except any that an order of spins or orbitals brings, so the crystal may be unstable against one.", "The values with spin–orbit coupling rest on a further run, with no atom moved and the spins started along c. All the others leave it out. With Pa to Cm we haven't tested the coupling's effect on the formation energy against measurement, and it can differ much between functionals and between programs.", "The hull is built from a list of measured and predicted phases of these elements, in the same method. Most of those were relaxed by a learned potential and then loosely by DFT, which in a few left the potential's cell as it was.", "In our tests the cohesive energies of Th to Cm missed by up to 1 eV per atom.", "A label such as O1 counts that element's sites, in the structure's order.", "The formation energy is relative to α-Np, black P (measured enthalpies usually start from red P or else from white P, which lies higher) and O₂ molecules.", "Our list of phases has no other structure of this formula, so none was compared.", "A partly filled 5f shell has several states in r²SCAN, and a calculation can end in one that is up to 0.1 eV per atom above the lowest, with another gap and another ranking of the magnetic orders.", "The moments on neptunium are the spins alone, without the orbital moment, which opposes the spin and is usually as large or larger. The real moments on neptunium, and their order, may be quite different, or they may vanish.", "Neptunium has no stable isotope, so this crystal is radioactive.", "r²SCAN can choose the wrong magnetic order, or give one to a crystal that really has none."], "caution": "Some of these results are doubtful; see the notes after them.", "values": {"formation_energy_eV_per_atom": -3.029, "energy_above_hull_meV_per_atom": 0, "cohesive_energy_eV_per_atom": 6.19, "band_gap_eV": 1.21, "gap_is_direct": false, "least_direct_gap_eV": 1.27, "density_g_per_cm3": 5.6, "volume_Å3_per_atom": 15.51, "magnetic_order": "ferromagnetic", "kind_of_order_is_decided_in_this_method": false, "net_moment_μB_per_formula_unit": 6.0, "formation_energy_with_spin_orbit_eV_per_atom": -3.029, "band_gap_with_spin_orbit_eV": 1.13, "dimensions_of_bonding": 3, "is_polar": false, "nearest_neighbours_Å": {"P–O": 1.51, "Np–O": 2.07}, "neighbours": {"Np": "7 O at 2.07 to 2.49 Å [distorted NpO₇ pentagonal bipyramid]", "P": "4 O (1 at 1.51, 1 at 1.52 and 2 at 1.56 Å)", "O1": "2 Np at 2.07 Å (180° apart)", "O2": "1 P at 1.52 Å and 1 Np at 2.23 Å", "O3": "1 P at 1.51 Å and 1 Np at 2.23 Å", "O4": "1 P at 1.56 Å and 2 Np at 2.35 and 2.49 Å"}, "lowest_mixture_of_other_formulas": [{"formula": "NpP2O7", "space_group": "P2_1/c", "share_of_atoms": 0.769, "formation_energy_eV_per_atom": -2.81, "structure_is_by_analogy": true}, {"formula": "NpO2", "space_group": "Fm-3m", "share_of_atoms": 0.231, "formation_energy_eV_per_atom": -3.689, "structure_is_from": "the Materials Project"}], "energy_above_that_mixture_meV_per_atom": -17}, "structure": {"cell": {"a": 7.053, "b": 9.087, "c": 12.583}, "sites": [["Np", "8f", 0, 0.2068, 0.0694], ["P", "8f", 0, 0.1056, 0.358], ["O", "4a", 0, 0, 0], ["O", "8f", 0, 0.0604, 0.6252], ["O", "8f", 0, 0.1405, 0.2404], ["O", "16g", 0.1696, 0.1791, 0.4167]], "relaxed_in": "r²SCAN", "before_relaxation": {"source": "a guess, made by putting other elements into another crystal's structure, and relaxing or resizing it with learned potentials", "space_group": "Cmce", "cell": {"a": 7.052, "b": 8.986, "c": 12.623}, "sites": [["Np", "8f", 0, 0.2066, 0.0706], ["P", "8f", 0, 0.108, 0.3576], ["O", "4a", 0, 0, 0], ["O", "8f", 0, 0.0585, 0.622], ["O", "8f", 0, 0.1378, 0.24], ["O", "16g", 0.1696, 0.1832, 0.4146]]}}, "notes_on_the_results": {"notes": ["Another state ties with parallel spins, which are shown by convention.", "The lowest orders that were compared lie within 1 meV per magnetic atom of each other, so in this method the crystal would order only below about 10 K, if at all, unless other pairs of spins couple more strongly.", "Through its 7 O, Np shares edges with 2 Np and 1 P, and corners with 1 Np and 4 P. Through its 4 O, P shares an edge with 1 Np, and corners with 4 Np.", "The relaxed crystal is itself among the listed phases, one built by analogy with a form of U₂P₂O₉.", "The magnetic order is undecided, since the lowest states are too close to rank with confidence.", "The gap depends on the order: in r²SCAN and on the same k-points, another state, with opposed spins and no net moment, has a gap that is 0.11 eV wider.", "The band gap is indirect, from the zone-boundary point k = (0.5, 0.5, 0.5) to Γ. Both edges of the gap belong to the majority spin. The least direct gap within one spin lies at Γ. r²SCAN puts the filled 5f levels of neptunium too high and the empty ones too low, so the real gap may be much wider than r²SCAN's, as it was by 1.5 to 2 eV in our tests of three dioxides. Here k is in the reciprocal axes of the conventional cell."]}, "run_times": {"relaxation_and_ground_state": ["The learned potential PET-OMat, first guess at the structure, which DFT may not use (26 atoms): 10 s on 4 vCPUs (AMD EPYC).", "r²SCAN single point, 6 runs (26 atoms): from 51 s (24 k-points, light settings) to 5.5 min (24 k-points, spin-polarised, light settings) on 4 vCPUs (Intel Xeon), summing to 18 min.", "r²SCAN single point, 13 runs (spin-polarised): from 24 s (52 atoms, 12 k-points, light settings) to 10 min (26 atoms, 96 k-points) on 16 vCPUs, summing to 27 min.", "r²SCAN relaxation, 2 runs (26 atoms, spin-polarised, 8 steps): 4.5 min (32 k-points) and 13 min (96 k-points) on 16 vCPUs (Intel Xeon).", "r²SCAN single point with band energies, 3 runs (26 atoms, spin-polarised): from 54 s (18 k-points, bands at 17 k-points) to 2.3 min (96 k-points, bands at 27 k-points) on 16 vCPUs (Intel Xeon), summing to 5.1 min.", "r²SCAN+SOC single point with band energies (26 atoms, 18 k-points, bands at 17 k-points): 11 min on 16 vCPUs (Intel Xeon).", "Together these used 17 vCPU-hours."]}}